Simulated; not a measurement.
{"formula": "As2Se3", "space_group": "C2/m", "property": "a dopant's or impurity's charge states, levels and formation energy", "of": {"defect": "Co on As's site", "site": ["As", "4i", 0.2954, 0, 0.8623]}, "series": ["Guests on As's site in As2Se3 (C2/m)", "Co on As's site in different crystals"], "results": {"r²SCAN+rVV10": {"method": {"name": "r²SCAN+rVV10 supercell at one k-point, searched from several starting structures in PBEsol, corrected for its size, and set against HSE06's band edges", "program": "VASP 6.6.1 for the supercells and the alignment of the band edges, and our DFT code for the host's permittivities, gap in HSE06 and competing phases, with our own scripts for the search, the relaxations and the size correction", "known_error": "As it's run here, against 45 measured levels of 3d metals on a site (19 in Si or Ge), this method was 0.21 eV off on average, or 17% of the gap (101% at worst), and mostly too high, where guessing mid-gap is 24% off. Any that it didn't find in the gap (8) count as at its edge. That missed our pass mark, since it often mistook the change from one guest to another. As it's run here, 30 levels of 3d metals were 0.19 eV from measured ones on average, or 22% of their mean depth, and mostly too high. Any that it didn't find in the gap (1) count as at its edge. For impurities of all sorts it missed our pass mark in Ge, since it lacked over a fifth of the levels and it often mistook the change from one guest to another: 29 levels were 24% of the gap off on average, and mostly too high. The tests of the method as it's run here weren't blind: the calculation, and our rules for which values count, were refined after results on those cases had been seen, though nothing was fitted to them. With earlier builds and no larger supercell, a blind test passed our mark on 28 levels of Ti to Cu, nearly all in tetrahedral semiconductors, whose depths were 0.18 eV from measured ones on average (21% of the mean depth), though both in gaps of over 3.5 eV were 0.8 eV too high. Formation energies were checked only for 8 interstitial 3d metals in Si, and were 0.43 eV (16%) from measured ones on average, and mostly too low.", "formation_energies": "They are VASP's, and aren't shifted to our DFT code's, since no repeat in that code gave one. Only one of the host's elements is set by our DFT code's formation energy of the host. VASP's PAW files here are lighter, and on 247 binary compounds such files' formation energies differed from our DFT code's by 2% on average, but by up to 0.6 eV an ion in oxides."}, "values": {"stable_charges": null, "transition_levels": null, "formation_energy_with_fermi_level_at_valence_band_top_eV": null, "formation_energy_with_fermi_level_in_mid_gap_eV": null}}, "HSE06": {"method": {"name": "HSE06 supercell at one k-point, with the atoms relaxed from where r²SCAN+rVV10 left them after a search in PBEsol, and also from where the other hybrid did, and corrected for its size", "program": "Our DFT code, after the semilocal runs in VASP 6.6.1, with our own scripts for the search, the relaxations and the size correction", "known_error": "As it's run here, against 45 measured levels of 3d metals on a site (19 in Si or Ge), this method was 0.18 eV off on average, or 16% of the gap (101% at worst), where guessing mid-gap is 24% off. Any that it didn't find in the gap (7) count as at its edge. That missed our pass mark, since it often mistook the change from one guest to another. As it's run here, 30 levels of 3d metals were 0.18 eV from measured ones on average, or 21% of their mean depth. Any that it didn't find in the gap (5) count as at its edge. For impurities of all sorts it missed our pass mark in Ge, since it lacked over a fifth of the levels and it often mistook the change from one guest to another: 30 levels were 24% of the gap off on average, and mostly too high. The tests of the method as it's run here weren't blind: the calculation, and our rules for which values count, were refined after results on those cases had been seen, though nothing was fitted to them."}, "values": {"stable_charges": null, "transition_levels": null}}, "DD-RSH-CAM": {"method": {"name": "DD-RSH-CAM supercell at one k-point, with the atoms relaxed from where r²SCAN+rVV10 left them after a search in PBEsol, and corrected for its size", "program": "Our DFT code, after the semilocal runs in VASP 6.6.1, with our own scripts for the search, the relaxations and the size correction", "known_error": "As it's run here, against 42 measured levels of 3d metals on a site (19 in Si or Ge), this method was 0.23 eV off on average, or 19% of the gap (89% at worst), where guessing mid-gap is 24% off. Any that it didn't find in the gap (7) count as at its edge. That missed our pass mark, since it often mistook the change from one guest to another. It gave no value for 3 more. As it's run here, 27 levels of 3d metals were 0.44 eV from measured ones on average, or 51% of their mean depth. We count that as a miss. Any that it didn't find in the gap (7) count as at its edge. It gave no value for 3 more, which may be the harder ones. For impurities of all sorts it missed our pass mark in Ge, since it lacked over a fifth of the levels and it often mistook the change from one guest to another: 30 levels were 23% of the gap off on average, and mostly too high. The tests of the method as it's run here weren't blind: the calculation, and our rules for which values count, were refined after results on those cases had been seen, though nothing was fitted to them."}, "values": {"stable_charges": null, "transition_levels": null}}}, "explaining_quantities": {"about": "These are for the first supercell, and the charges that came out stable, except those whose energy is only an estimate. Each functional relaxes from the last one's structure, and stops once it's predicted to gain under 8 meV more (16 in r²SCAN, after its first step), so distances may be a few hundredths of an Å off its own minimum, or still the last one's. One k-point can split bonds that should be equal, by as much as 6% for a soft centre in a narrow gap, and so a splitting of that size doesn't show a real distortion. A guest's move off its site may be false too. Orbitals are Kohn–Sham ones at the supercell's one k-point, which misses the band edges, and count from that functional's own valence-band top with no correction for the cell's charge, so they aren't transition levels. The nearest atoms needn't all be bonded.", "host_band_edges_on_r²SCAN+rVV10's_structure_with_the_mean_potentials_aligned": {"r²SCAN+rVV10": {"valence_band_top_eV": 0.0, "conduction_band_bottom_eV": 0.74}, "HSE06": {"valence_band_top_eV": -0.15}}, "r²SCAN+rVV10": {"moments_and_shares": "within VASP's atomic spheres", "nearest_atoms_of_the_replaced_atom_Å": {"Se": [2.53, 2.61, 2.61, 2.76, 2.76, 2.83]}, "by_charge": {"0": {"is_settled": false, "nearest_atoms_Å": {"Se": [2.39, 2.4, 2.44, 2.44, 2.44, 2.44]}, "guest_off_its_site_Å": 0.17, "the_cell's_moment_μB": 0, "highest_filled_orbital": {"eV": -0.09, "percent_on_the_guest": 5}, "lowest_empty_orbital": {"eV": 0.98, "percent_on_the_guest": 10}}, "-1": {"is_settled": false, "nearest_atoms_Å": {"Se": [2.53, 2.58, 2.58, 2.59, 2.62, 2.62]}, "guest_off_its_site_Å": 0.11, "largest_move_of_a_host_atom_Å": 0.16, "the_cell's_moment_μB": 3, "moment_on_the_guest_μB": 2.4, "highest_filled_orbital": {"eV": -0.03, "percent_on_the_guest": 20}, "lowest_empty_orbital": {"percent_on_the_guest": 43}}, "-3": {"is_settled": false, "nearest_atoms_Å": {"Se": [2.49, 2.57, 2.57, 2.6, 2.61, 2.64]}, "guest_off_its_site_Å": 0.27, "largest_move_of_a_host_atom_Å": 0.69, "the_cell's_moment_μB": 3, "moment_on_the_guest_μB": 2.33, "highest_filled_orbital": {"percent_on_the_guest": 7}, "lowest_empty_orbital": {"percent_on_the_guest": 72}}}}, "HSE06": {"moments_and_shares": "Hirshfeld's and Voronoi's, in our DFT code", "nearest_atoms_of_the_replaced_atom_Å": {"Se": [2.51, 2.6, 2.6, 2.76, 2.76, 2.83]}, "by_charge": {"0": {"is_settled": false, "nearest_atoms_Å": {"Se": [2.39, 2.4, 2.44, 2.44, 2.45, 2.45]}, "guest_off_its_site_Å": 0.18, "largest_move_of_a_host_atom_Å": 0.31, "the_cell's_moment_μB": 0, "highest_filled_orbital": {"eV": -0.14, "percent_on_the_guest": 1}, "lowest_empty_orbital": {"eV": 1.35, "percent_on_the_guest": 1}}, "-1": {"is_settled": false, "nearest_atoms_Å": {"Se": [2.56, 2.61, 2.61, 2.61, 2.65, 2.65]}, "largest_move_of_a_host_atom_Å": 0.14, "the_cell's_moment_μB": 3, "moment_on_the_guest_μB": 2.55, "highest_filled_orbital": {"eV": -0.14, "percent_on_the_guest": 1}, "lowest_empty_orbital": {"eV": 1.35, "percent_on_the_guest": 1}}, "-3": {"is_settled": false, "nearest_atoms_Å": {"Se": [2.57, 2.59, 2.6, 2.61, 2.61, 2.61]}, "guest_off_its_site_Å": 0.26, "largest_move_of_a_host_atom_Å": 0.74, "the_cell's_moment_μB": 3, "moment_on_the_guest_μB": 2.52, "highest_filled_orbital": {"percent_on_the_guest": 1}, "lowest_empty_orbital": {"eV": 1.38, "percent_on_the_guest": 1}}}}, "DD-RSH-CAM": {"moments_and_shares": "Hirshfeld's and Voronoi's, in our DFT code", "nearest_atoms_of_the_replaced_atom_Å": {"Se": [2.52, 2.6, 2.6, 2.76, 2.76, 2.82]}, "by_charge": {"-1": {"is_settled": false, "nearest_atoms_Å": {"Se": [2.6, 2.63, 2.63, 2.64, 2.68, 2.68]}, "the_cell's_moment_μB": 3, "moment_on_the_guest_μB": 2.75, "highest_filled_orbital": {"eV": -0.14, "percent_on_the_guest": 0}, "lowest_empty_orbital": {"eV": 1.28, "percent_on_the_guest": 0}}, "-3": {"is_settled": false, "nearest_atoms_Å": {"Se": [2.61, 2.62, 2.64, 2.64, 2.64, 2.66]}, "guest_off_its_site_Å": 0.23, "largest_move_of_a_host_atom_Å": 0.74, "the_cell's_moment_μB": 3, "moment_on_the_guest_μB": 2.74, "highest_filled_orbital": {"percent_on_the_guest": 1}, "lowest_empty_orbital": {"eV": 1.29, "percent_on_the_guest": 0}}}}}, "structure": {"host": {"relaxed_in": "r²SCAN+rVV10", "relaxed_by": "our DFT code", "cell": {"a": 13.681, "b": 3.733, "c": 9.505, "beta": 94.74}, "sites": [["As", "4i", 0.1153, 0, 0.4327], ["As", "4i", 0.2954, 0, 0.8623], ["Se", "4i", 0.131, 0, 0.966], ["Se", "4i", 0.2728, 0, 0.3345], ["Se", "4i", 0.4666, 0, 0.7111]], "starting_structure": "a measured one from the Crystallography Open Database"}, "defect_in_r²SCAN+rVV10": {"supercell_vectors_Å": [[-0.808, 0.0, 9.471], [6.841, -9.333, 0.016], [6.841, 9.333, 0.016]], "the_16_nearest_atoms_from_the_guest_by_charge_Å": {"0, not settled": [["Se", 2.11, -0.01, -1.13], ["Se", -2.14, 0.0, 1.08], ["Se", -0.73, 1.72, -1.57], ["Se", -0.72, -1.73, -1.57], ["Se", 0.79, -1.69, 1.59], ["Se", 0.79, 1.68, 1.59], ["As", 1.43, 1.9, -2.66], ["As", 1.43, -1.9, -2.66], ["As", -1.45, 1.82, 2.72], ["As", -1.45, -1.82, 2.72], ["As", 0.0, 3.7, 0.15], ["As", 0.0, -3.71, 0.15], ["Se", -2.33, 3.7, 1.15], ["Se", -2.33, -3.71, 1.15], ["As", -2.22, 0.0, -3.99], ["Se", 2.43, 3.72, -1.28]], "-1, not settled": [["Se", -2.27, 0.0, 1.11], ["Se", 0.84, -1.83, 1.62], ["Se", 0.84, 1.83, 1.62], ["Se", 2.26, 0.0, -1.28], ["Se", -0.75, 1.82, -1.73], ["Se", -0.75, -1.82, -1.73], ["As", -1.44, -1.81, 2.64], ["As", -1.44, 1.82, 2.64], ["As", 1.44, -1.88, -2.71], ["As", 1.44, 1.89, -2.71], ["As", 0.01, 3.71, 0.11], ["As", 0.01, -3.71, 0.11], ["Se", -2.33, 3.69, 1.08], ["Se", -2.33, -3.69, 1.08], ["As", -2.13, 0.0, -3.99], ["Se", 2.43, -3.74, -1.34]], "-3, not settled": [["Se", -0.97, -1.79, -1.43], ["Se", 2.26, 0.01, -1.22], ["Se", -2.22, 0.01, 1.3], ["Se", -0.7, 1.85, -1.68], ["Se", 0.86, -1.79, 1.69], ["Se", 0.89, 1.82, 1.69], ["As", -0.08, -3.54, 0.11], ["As", -1.38, 1.87, 2.71], ["As", 1.5, 1.94, -2.64], ["As", -1.36, -1.79, 2.84], ["As", 1.64, -1.86, -2.82], ["As", 0.04, 3.78, 0.28], ["As", -1.91, 0.04, -3.77], ["Se", -2.28, 3.62, 1.17], ["Se", -2.33, -3.69, 1.33], ["Se", 2.41, -3.7, -1.28]]}}}, "notes": {"on all the methods": ["Charges from +4 to −4 were calculated, in a supercell of 50 atoms whose images lie 9.5 Å apart. There, at one mean-value k-point, away from Γ, VASP relaxed 136 defect structures with PBEsol, and then, with r²SCAN+rVV10, the best at each charge that the defect held. A relaxation stops, often at its first step in the second functional, once it is predicted to gain under 4 meV more in the first or 8 meV in the second (16 after its first step), and that gain is counted. One that runs out of steps may have up to 50 meV left. The size correction (after Kumagai and Oba) uses a static permittivity of 13 to 101 by axis. Each of two sites of As had its own search through the charges. The numbers here are for the site As2, on which the defect costs least in PBEsol at a charge of 0.", "The levels on the other site are only for information, and are from r²SCAN+rVV10's energies, counted from HSE06's valence-band top. On As1 it costs 0.71 eV more in mid-gap, and has (0/−1) at 0.33 eV; (−1/−2) at 0.43 eV; (−2/−3) at 0.81 eV.", "An electron that might trap itself beside it wasn't sought.", "Only the nearest neighbours are listed, so longer bonds may be left out.", "An element's sites are numbered in the order in which the structure lists them.", "Every value leaves out spin–orbit coupling, which in r²SCAN+rVV10 hardly changes the host's gap.", "The host was relaxed with its symmetry kept. On a coarser k-mesh that both codes took, VASP's gap with the supercell's PAW files differs from our DFT code's in HSE06 by −0.013 eV (−1.2%), and in DD-RSH-CAM by +0.009 eV (+0.9%).", "DD-RSH-CAM's share of exact exchange comes from the electronic permittivity in r²SCAN, and wasn't made self-consistent. Fitted to the screening in the random-phase approximation on r²SCAN's bands, its inverse range is 1.22 Å⁻¹.", "The search can miss a lower structure. In the quickest 59 settled defects of a random sample, twelve further random starting structures at each charge that they held lowered the least energy at some Fermi level by over 0.1 eV in 8, in r²SCAN's first supercell, and by up to 1.3 eV (26% of that gap). This record's search had no such random structures.", "These energies are the first supercell's alone, at one k-point. ", "To scale any error here, 0.1 eV is 9.4% of this crystal's gap in HSE06. The tests and other runs of ours that the methods' notes cite mostly used earlier builds of the programs."], "on r²SCAN+rVV10": ["The band edges are HSE06's, by our DFT code, 1.1 eV apart, with the top placed by VASP. Aligned by the mean electrostatic potential, HSE06's valence-band top lies 0.15 eV below r²SCAN+rVV10's, and its conduction-band bottom 0.17 eV above r²SCAN+rVV10's, whose gap is 0.74 eV with the supercell's settings. Unless it is said below, a deep level stays put while those edges move, so its depth changes by that edge's shift.", "The defect's levels aren't settled, since at a charge of −4 a rearrangement reached the far half of the cell. Started from the same rearrangement, the perfect supercell gains nothing that matters in PBEsol, so the rearrangement is the defect's own, and reaches too far for this cell.", "The study goes on without counting those runs of the defect, so none of the numbers below is settled. As the Fermi level rises through the gap, the defect's charge goes from 0 to −1, then −3. (0/−1) lies 0.79 eV above the valence-band top and 0.28 eV below the conduction-band bottom. (−1/−3) lies 0.93 eV above the valence-band top and 0.13 eV below the conduction-band bottom. It takes more than one electron at once, but there the charge −2 lies 0.03 eV higher, so near that a negative U isn't shown.", "At a charge of 0, it has 6 Se at 2.39 to 2.44 Å, where As had 6 Se at 2.53 to 2.85 Å. At a charge of −1, with three unpaired electrons and 86% of the atoms' spin on one Co, it has 6 Se at 2.53 to 2.62 Å, where As had 6 Se at 2.53 to 2.85 Å. At a charge of −3, with three unpaired electrons and 85% of the atoms' spin on one Co, it has 6 Se at 2.49 to 2.64 Å, where As had 6 Se at 2.53 to 2.85 Å, and lies 0.3 Å off the site.", "Formation energy, not settled: −0.57 eV with the Fermi level in mid-gap (−0.57 eV at the valence-band top and −1.11 eV at the conduction-band bottom), with chemical potentials of zero.", "At a charge of −4 at least one starting structure didn't settle, or moved atoms too far out for this cell, and is left out. Where Co has a partly filled d or f shell, its levels are less sure, since r²SCAN misplaces such a shell. The spin isn't settled, since with one unpaired electron the charge of −1 lies only about 0.09 eV higher than with three; and with one unpaired electron the charge of −3 lies only about 0.05 eV higher than with three. At a charge of +1 a state with one unpaired electron lay lowest in PBEsol, but had some of its charge in a band. So the one that was kept, with five unpaired electrons, may be an excited state, and that charge more stable than it seems. That near the conduction-band bottom, and at so high a charge, (−1/−3) may not lie in the gap at all, given the error of the correction for the cell's size.", "These further numbers aren't settled. Another state at a charge of −4 isn't counted, since a rearrangement reached the far half of the cell. If it is counted, then by r²SCAN+rVV10's own states, at +4, +3, +2, +1, 0, −1, −2, −3 and −4, (−1/−4) lies 0.16 eV below the conduction-band bottom.", "The formation energies count from the elements at 0 K, and not from a real growth, since a compound that limits that is held out so that predictions can be checked on it. So they don't tell how readily the defect forms, and may be below zero."], "on HSE06": ["The defect's levels aren't settled, since at a charge of −4 a rearrangement reached the far half of the cell. Started from the same rearrangement, the perfect supercell gains nothing that matters in PBEsol, so the rearrangement is the defect's own, and reaches too far for this cell. The study goes on without counting those runs of the defect, so none of the numbers below is settled.", "Our DFT code then relaxed the perfect cell and 15 of the defect's structures in HSE06, on the same lattice but without dispersion forces. The perfect cell's atoms moved by up to 0.03 Å, which gained 0.09 eV, and the defect's structures were given the same moves beforehand. The valence-band top and the gap of 1.02 eV are HSE06's by our DFT code for the crystal's own cell, whose atoms were relaxed likewise, but on a k-mesh and with its symmetry kept. That narrowed the gap by 0.04 eV.", "At each structure's end our DFT code searched for a lower electronic state, with the net spin free. The atoms were held in that search, so it can miss a state that is lower only once they have moved. For the states that count it found none more than 0.03 eV lower.", "At a charge of −2 the defect was also relaxed from the structure and spin that it has in DD-RSH-CAM, which gave the state that counts, whose gain on relaxing is from there.", "As the Fermi level rises through the gap, the defect's charge goes from 0 to −1, then −3. (0/−1) lies 0.02 eV above the valence-band top and 1.00 eV below the conduction-band bottom. (−1/−3) lies 0.95 eV above the valence-band top and 0.07 eV below the conduction-band bottom. It takes more than one electron at once (negative U), and there the charge −2 lies 0.41 eV higher.", "Counting from the valence-band top, the study from r²SCAN+rVV10's energies, in HSE06's gap of 1.06 eV on r²SCAN's structure, has (0/−1) at 0.79 eV; (−1/−3) at 0.93 eV.", "At a charge of 0, it has 6 Se at 2.39 to 2.45 Å, where As had 6 Se at 2.51 to 2.85 Å. At a charge of −1, with three unpaired electrons and 85% of the atoms' spin on one Co, it has 6 Se at 2.56 to 2.65 Å, where As had 6 Se at 2.51 to 2.85 Å. At a charge of −3, with three unpaired electrons and 84% of the atoms' spin on one Co, it has 6 Se at 2.57 to 2.61 Å, where As had 6 Se at 2.51 to 2.85 Å, and lies 0.3 Å off the site, and one As atom has moved 0.7 Å towards the defect's site.", "In HSE06 some of the charge is in a band at a charge of +1, so that state is left out.", "The defect's own relaxation in HSE06 gained 0.06 eV at +4, 0.05 eV at +3, 0.02 eV at 0, 0.03 eV at −1, 0.05 eV at −2, 0.10 eV at −3 and 0.20 eV at −4.", "At a charge of −3 the defect can capture a hole from the valence-band top, which frees 0.54 eV. Its luminescence isn't settled, since with the atoms held the charge of −2 didn't stay on the defect, so these numbers are only for information. The atoms then move, by 5.0 amu^½ Å in mass-weighted distance, and give 0.22 eV to phonons, so the emission peaks at 0.32 eV. By the forces that set off that motion, the phonons' mean energy is 15 meV, and so the Huang–Rhys factor is 15. That makes the band 0.13 eV wide at half its height in the cold, and 0.25 eV at 300 K. The two states' parabolas cross 0.12 eV up, which is the classical barrier to capture without light. Any error in HSE06's gap passes into these energies. This capture is at the level (−2/−3), 0.54 eV above the valence-band top and 0.48 eV below the conduction-band bottom. That isn't among the levels above, since the state at a charge of −2 misses being stable by 0.41 eV where it comes nearest. In that state, with two unpaired electrons and 70% of the atoms' spin on one Co, it has 6 Se at 2.57 to 2.62 Å, where As had 6 Se at 2.51 to 2.85 Å.", "At a charge of −4 at least one starting structure didn't settle, or moved atoms too far out for this cell, and is left out. Where Co has a partly filled d or f shell, its levels are less sure, since its starting structures and spins come from semilocal functionals, and a hybrid too can misplace such a shell. That near the conduction-band bottom, and at so high a charge, (−1/−3) may not lie in the gap at all, given the error of the correction for the cell's size.", "These further numbers aren't settled. Another state at a charge of −4 isn't counted, since a rearrangement reached the far half of the cell before the hybrid's own relaxation. If it is counted, then by HSE06's own states, at +4, +3, +1, 0, −1, −2, −3 and −4, the uncounted state at a charge of −4 misses being stable by 0.72 eV."], "on DD-RSH-CAM": ["The defect's levels aren't settled, since at a charge of −4 a rearrangement reached the far half of the cell. Started from the same rearrangement, the perfect supercell gains nothing that matters in PBEsol, so the rearrangement is the defect's own, and reaches too far for this cell. The study goes on without counting those runs of the defect, so none of the numbers below is settled.", "Our DFT code then relaxed the perfect cell and 14 of the defect's structures in DD-RSH-CAM, on the same lattice but without dispersion forces. The perfect cell's atoms moved by up to 0.02 Å, which gained 0.05 eV, and the defect's structures were given the same moves beforehand. The valence-band top and the gap of 0.94 eV are DD-RSH-CAM's by our DFT code for the crystal's own cell, whose atoms were relaxed likewise, but on a k-mesh and with its symmetry kept. That narrowed the gap by 0.02 eV. DD-RSH-CAM's share of exact exchange falls from 100% at short range to 6% at long range, which is the inverse of the crystal's electronic permittivity, and is half way between at 0.4 Å.", "At each structure's end our DFT code searched for a lower electronic state, with the net spin free. The atoms were held in that search, so it can miss a state that is lower only once they have moved. At a charge of 0 it found a state 1.15 eV lower, with a net moment of 4.0 μB, which isn't counted, since a carrier is in a band or a wide orbital there, which gains too much by exchange with itself in so small a cell. At a charge of −2 the state that counts is that search's, with two unpaired electrons, and lies 2.39 eV below the state with no net spin from which the search began, which is part of its gain on relaxing. At a charge of −4 the state that counts is that search's, with two unpaired electrons, and lies 3.35 eV below the state with no net spin from which the search began, which is part of its gain on relaxing.", "As the Fermi level rises through the gap, the defect's charge goes from 0 to −1, then −3. (0/−1) isn't settled: at a charge of 0, a further hole may well be held like the one before it, but this method can't show by how much. (−1/−3) lies 0.91 eV above the valence-band top and 0.02 eV below the conduction-band bottom. It takes more than one electron at once (negative U), and there the charge −2 lies 0.39 eV higher. It isn't known whether the defect can turn positive.", "Counting from the valence-band top, the study from r²SCAN+rVV10's energies, in HSE06's gap of 1.1 eV, has (0/−1) at 0.79 eV; (−1/−3) at 0.93 eV. That puts (0/−1) 0.28 eV and (−1/−3) 0.13 eV below HSE06's conduction-band bottom.", "At a charge of −1, with three unpaired electrons and 92% of the atoms' spin on one Co, it has 6 Se at 2.60 to 2.68 Å, where As had 6 Se at 2.52 to 2.84 Å. At a charge of −3, with three unpaired electrons and 91% of the atoms' spin on one Co, it has 6 Se at 2.61 to 2.66 Å, where As had 6 Se at 2.52 to 2.84 Å, and one As atom has moved 0.7 Å towards the defect's site.", "In DD-RSH-CAM some of the charge is in a band at a charge of +4, +3 and +1, so those are left out.", "The defect's own relaxation in DD-RSH-CAM gained 0.07 eV at 0, 0.10 eV at −1, 2.47 eV at −2, 0.16 eV at −3 and 3.69 eV at −4.", "At a charge of −3 the defect can capture a hole from the valence-band top, which frees 0.52 eV. Its luminescence isn't settled, since with the atoms held the charge of −2 didn't stay on the defect, so these numbers are only for information. The atoms then move, by 5.1 amu^½ Å in mass-weighted distance, and give 0.20 eV to phonons, so the emission peaks at 0.32 eV. By the forces that set off that motion, the phonons' mean energy is 15 meV, and so the Huang–Rhys factor is 13. That makes the band 0.13 eV wide at half its height in the cold, and 0.24 eV at 300 K. The two states' parabolas cross 0.13 eV up, which is the classical barrier to capture without light. Any error in DD-RSH-CAM's gap passes into these energies. This capture is at the level (−2/−3), 0.52 eV above the valence-band top and 0.41 eV below the conduction-band bottom. That isn't among the levels above, since the state at a charge of −2 misses being stable by 0.39 eV where it comes nearest. In that state, with two unpaired electrons and 73% of the atoms' spin on one Co, it has 6 Se at 2.62 to 2.67 Å, where As had 6 Se at 2.52 to 2.84 Å.", "At a charge of −4 at least one starting structure didn't settle, or moved atoms too far out for this cell, and is left out. Where Co has a partly filled d or f shell, its levels are less sure, since its starting structures and spins come from semilocal functionals, and a hybrid too can misplace such a shell. That near the conduction-band bottom, and at so high a charge, (−1/−3) may not lie in the gap at all, given the error of the correction for the cell's size.", "These further numbers aren't settled. Another state at a charge of 0 isn't counted, since some of the charge is in a band. Another state at a charge of −4 isn't counted, since a rearrangement reached the far half of the cell before the hybrid's own relaxation. If they are counted, then by DD-RSH-CAM's own states, at +4, +3, +1, 0, −1, −2, −3 and −4, (0/−1) lies 0.00 eV above the valence-band top, and the uncounted state at a charge of −4 misses being stable by 0.41 eV. The energy of so spread a hole depends on the cell. At its one k-point, the perfect crystal's highest filled level lies 0.15 eV below the valence-band top, and the hole gains up to 0.10 eV by exchange with itself."]}, "run_times": ["HSE06 single point, with a search for lower states, in our DFT code, 2 runs (50 atoms): 362 to 1,416 s each on 8 vCPUs (Intel Xeon).", "HSE06 relaxation, with a search for lower states, in our DFT code, 17 runs (50 atoms): 381 to 13,703 s each on 8 vCPUs (AMD EPYC, Intel Xeon).", "HSE06 band edges of the host in our DFT code, 2 runs (10 atoms): 39 to 59 s each on 16 vCPUs (AMD EPYC).", "HSE06 relaxation of the host's own cell in our DFT code (10 atoms): 69 s on 8 vCPUs (AMD EPYC).", "DD-RSH-CAM single point, with a search for lower states, in our DFT code, 2 runs (50 atoms): 924 to 3,309 s each on 8 vCPUs (Intel Xeon).", "DD-RSH-CAM relaxation, with a search for lower states, in our DFT code, 16 runs (50 atoms): 427 to 24,159 s each on 8 vCPUs (AMD EPYC, Intel Xeon).", "DD-RSH-CAM band edges of the host in our DFT code, 2 runs (10 atoms): 50 to 63 s each on 16 vCPUs (AMD EPYC).", "DD-RSH-CAM relaxation of the host's own cell in our DFT code (10 atoms): 66 s on 8 vCPUs (AMD EPYC)."]}